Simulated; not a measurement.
{"material": "amorphous Sb₂₆Ge₅Te₆₉", "family": "selector and phase-change alloys", "design": {"base": "Te", "second": "Sb", "second_percent": 26, "third": "Ge", "third_percent": 5, "fourth": null, "fourth_percent": 0}, "nominal_atomic_percent": {"Ge": 5.0, "Sb": 26.0, "Te": 69.0}, "method": "A learned potential (a NEP) cooled 6 melts of about 100 atoms (starting temperature 1200 K) at 0.7 to 6.3 K/ps, under 0.3 GPa, and another, PET-MAD, annealed them. r²SCAN+rVV10 then relaxed each glass's atoms and volume at 0 K. The melts were cooled under a load, which was chosen to bring six trial glasses near their measured densities. So fast a quench leaves more disorder than a real glass has, and the composition may really crystallise or unmix. The cells were relaxed in r²SCAN+rVV10 at one k-point, without spin, first by VASP and then more tightly by our DFT code, which moved a cell's atoms by up to 1.55 Å. The density, the neighbours, the spectrum and HSE06's levels are our DFT code's, of the cells as it left them. The moduli, the formation energy and any dielectric constant are VASP's, of the cells as VASP had left them. A cell counts as relaxed if no force is over 0.15 eV/Å. A learned potential proposes how the ions follow a strain or a field, and directions in which it slides are pinned. That can leave one cell's modulus a fifth too high. The moduli are Voigt's averages, an upper bound. Neighbours are counted within 0.4 Å of the sum of their covalent radii but not across four-membered rings, and their means are over the atoms. The mean bond length averages each kind of bond's median. The formation energy is from the elements' crystals and molecules, whose runs had their own cutoff and k-meshes, with no correction. The electrons' responses are plain r²SCAN's. The spectrum is our DFT code's, of independent electrons on a 2×2×2 mesh, with the empty bands raised by HSE06's shift. Tauc's line is fitted where α is 100,000 to 400,000 per cm. The index is at 1550 nm, from that spectrum alone. The index leaves out the defects' absorption, below the Tauc gap or under 0.25 eV in r²SCAN. A nearly gapless cell's index can be a fifth from the others'. The gap between a cell's HSE06 levels is left out where its gap at Γ in r²SCAN+rVV10 is under 0.25 eV, as such a cell may have a lower state with spin. In plain r²SCAN the gap of the one cell whose HSE06 gap is given is 0.61 eV at Γ, but 0.38 eV on the spectrum's mesh, so a gap at Γ can overstate a cell's band gap.", "check_against_measurements": {"summary": "Against measurements on chalcogenide films and glasses, this method's mean error, and its root-mean-square error in a change, were: density 3% low and 4% (32 cases, and 1 with no value); Young's modulus 14% low and 20% (32 cases); index 7% high and 11% (18 cases); dielectric constant κ 4% high and 24% (8 cases, and 2 with no value); Tauc gap 22% low and 29% (27 cases). Over amorphous materials of all sorts, they were 1% high and 2% for 50 bond lengths, and 1% high and 13% for 53 coordination numbers. Between like materials the Tauc gap did no better than predicting no change. There were too few cases to judge dielectric constant κ. No formation energy or thermal conductivity was compared. The check didn't have our DFT code's relaxation, spectra and levels, so the errors with those are untested.", "properties": {"density": {"bar": "met", "least_change_taken_as_resolved": "10%"}, "Young's modulus": {"bar": "missed, with an error in a change of 20%, against a bar of 13% and 44% for predicting no change", "least_change_taken_as_resolved": "22%"}, "refractive index": {"bar": "missed, with an error in a change of 11%, against a bar of 3.5% and 22% for predicting no change", "least_change_taken_as_resolved": "13%"}, "mean bond length": {"bar": "missed, with an error in a change of 2.7% among films, against a bar of 2% and 22% for predicting no change", "least_change_taken_as_resolved": "4%"}, "mean coordination number": {"bar": "missed, with an error in a change of 13% (15% among films), against a bar of 10% and 69% for predicting no change", "least_change_taken_as_resolved": "17%"}}, "failed": {"Tauc gap, between like materials": "an error in a change of 29%, against a bar of 9% and 24% for predicting no change"}}, "caution": "Some of these results are doubtful; see the notes after them.", "density_g_per_cm3": {"mean": 5.858, "standard_error": 0.022, "cells": 5}, "youngs_modulus_gpa": null, "refractive_index": {"mean": 4.968, "standard_error": 0.105, "cells": 5}, "tauc_gap_ev": {"mean": 0.582, "standard_error": 0.078, "cells": 5}, "mean_coordination": {"mean": 2.6, "standard_error": 0.018, "cells": 5}, "mean_bond_length_angstrom": {"mean": 2.858, "standard_error": 0.004, "cells": 5}, "formation_energy_ev_per_atom": {"mean": 0.024, "standard_error": 0.003, "cells": 5}, "reuss_lower_bound_on_youngs_modulus_gpa": null, "neighbours": {"Ge": {"Sb": {"number": 0.12, "median_distance_angstrom": 2.699}, "Te": {"number": 3.48, "median_distance_angstrom": 2.652}}, "Sb": {"Ge": {"number": 0.023, "median_distance_angstrom": 2.699}, "Te": {"number": 3.354, "median_distance_angstrom": 2.905}}, "Te": {"Ge": {"number": 0.252, "median_distance_angstrom": 2.652}, "Sb": {"number": 1.264, "median_distance_angstrom": 2.905}, "Te": {"number": 0.713, "median_distance_angstrom": 2.84}}}, "spectrum": {"note": "Near and below the gap it includes the defect states that so fast a quench leaves. There one cell's transition can dominate, and so coarse a mesh can exaggerate it.", "photon_energy_ev": [0.1, 0.6, 1.1, 1.6, 2.1, 2.6, 3.1, 3.6], "epsilon_2": [0.0, 9.206, 10.176, 18.182, 23.13, 23.08, 19.217, 14.534]}, "each_cells_hse06_gap_between_levels_at_gamma_ev": [null, null, null, 0.857, null], "hse06_shift_of_the_spectrum_ev": 0.232, "each_cells_refractive_index": [4.643, 5.16, 4.811, 5.111, 5.142], "notes_on_the_results": {"why_null": "Values of youngs_modulus_gpa and reuss_lower_bound_on_youngs_modulus_gpa that aren't known to be sound are left out.", "remarks": ["4 of the 6 melts showed Bragg peaks at first, and ended amorphous only when cooled again, faster.", "1 of the 6 melts ended with crystallites or stacked layers, and is left out.", "Cell 1 gave no response to a field. As VASP had left it, its gap in r²SCAN is under 0.25 eV, which is too narrow for a finite field.", "Cell 2 gave no response to a field. As VASP had left it, its gap in r²SCAN is under 0.25 eV, which is too narrow for a finite field.", "Cell 3 gave no response to a field. As VASP had left it, its gap in r²SCAN is under 0.25 eV, which is too narrow for a finite field.", "HSE06's highest filled and lowest empty levels at Γ may be a defect's.", "HSE06's shift is how much further apart it puts the six levels on each side of the gap, on average, than r²SCAN does.", "Tauc's line is fitted to the cells' mean r²SCAN spectrum of independent electrons, raised by HSE06's shift, where α is 100,000 to 400,000 cm⁻¹.", "The cells that have a spectrum have a mean density of 5.858 g/cm³.", "These cells' mean spectrum absorbs at the index's wavelength (α is about 60,000 cm⁻¹), so that figure is the real part."]}, "run_times": ["melt and quench on a learned NEP in LAMMPS, and an anneal on PET-MAD-S 1.6, 6 runs (100 atoms): 871 to 1,270 s each on 4 vCPUs (AMD EPYC, Intel Xeon).", "r²SCAN+rVV10 relaxation in our DFT code, 5 runs (100 atoms): 119 to 260 s each on 8 vCPUs (AMD EPYC, Intel Xeon).", "r²SCAN optical spectrum and HSE06 levels in our DFT code, 5 runs (100 atoms): 130 to 408 s each on 16 vCPUs (AMD EPYC, Intel Xeon)."]}